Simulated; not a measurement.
{"property": "core-level binding energies and their shifts (XPS)", "surface": "Si(100)-(2×1), with one OH and one H on each dimer, and every OH on the same side of the row", "species": "HfI4 (hafnium tetraiodide), adsorbed whole. Its Hf is bonded to 1 O of the surface. It accepts 1 hydrogen bond.", "structure_from": "r²SCAN+rVV10 in our DFT code relaxed it, after a search with a learned potential. It's the lowest structure found in which the adsorbate stays whole, and its reactions, which may lead lower, weren't searched for. In that functional it lies at -1.08 eV from the clean slab and the free adsorbate.", "series": ["Core levels after adsorption of compounds of Hf on Si(100)-(2×1), with one OH and one H on each dimer, and every OH on the same side of the row, changing the ligands", "Core levels after adsorption of the compounds MI4 on Si(100)-(2×1), with one OH and one H on each dimer, and every OH on the same side of the row, changing the central atom M", "Core levels after adsorption of HfI4 on Si(100), changing how the surface is ended"], "slab": "The slab was cut from the bulk crystal, with 7 atomic layers and an H-capped back. The lowest 2 layers and their H are held. The best arrangements from annealing with the learned potential PET-MAD-S were at most 0.01 eV lower in DFT. Here its cell has 56 Si, 24 H, 4 O, Hf and 4 I in all, on 1.18 nm², which makes 0.85 of the added species per nm². The clean face is metastable, as a rearranged form of a slab of 84 atoms lies about 0.8 eV lower in r²SCAN+rVV10.", "definition": "A binding energy is the energy that takes one electron out of that atom's core shell, with the other electrons relaxed and the nuclei held, as in the main line of an X-ray photoelectron spectrum (XPS). It counts from the clean face's vacuum level, with the substrate's own lines held where they are on the clean face, as spectra are aligned in practice. A measured spectrum counts from the sample's Fermi level, and so lies several eV lower, so it's the distances between the lines here, the substrate's included, that compare with one. A shift is this line less the other, so that a positive one is a higher binding energy. Its initial-state part is the change in the depth of the shell's Kohn–Sham level without a hole, and its final-state part is the rest, which is negative where the hole is better screened. Satellites, multiplets and vibrations are left out.", "method": "Plane-wave PAW DFT in VASP 6.6.1, in r²SCAN, HSE06 and PBEsol, all on that one structure, with a cutoff of 450 eV, real-space projectors, Gaussian smearing of 0.05 eV, a shifted 2×2 mesh, and the Coulomb kernel cut off across the vacuum. The PAW files are Si_GW, H, O, Hf_sv_GW and I. Each energy is the difference of two self-consistent total energies, with and without the hole (ΔSCF). The hole is spherical and has no spin, and the rest of the core is frozen. The runs have no spin. The electron leaves the slab. Our own classical correction turns the thin slab, with a hole in every cell, into a thick solid with one hole. It treats the hole as a charge in a layered dielectric (after Komsa and Pasquarello, Phys. Rev. Lett. 110, 095505, 2013), whose permittivity is the slab's own answer to a field in r²SCAN. With a hole the bands' fillings are held, with few or no empty bands, so VASP's warnings of too few bands and of their order are expected. The energy is minimised until a step gains under 3 meV, or for at most 16 steps (twice, if those still gain over 30), in PBEsol from the ground state's orbitals, and then in each other functional from the last one's. That aims at the state which grows out of the ground state, though where the hole pulls an empty level down, electrons can drift into it. HSE06 took one point of that mesh, plus r²SCAN's change from there to the whole mesh. Charges are Bader's, from critic2, and count the hole's own. They're only a rough guide to a shift, since a hole makes its atom's basin swell, and the border between two atoms of one element moves easily. So a species' gain of Bader electrons overstates what the hole draws from the slab, most of all where its atom is bonded to the surface. A bond here is a distance within about 0.4 Å of the sum of two covalent radii.", "scale": "The calculation gives only differences, so each functional is made to match one measured line of each element, which no shift depends on: Hf 4f7/2 at 14.2 eV from the Fermi level in hafnium (as given by the X-Ray Data Booklet), with HSE06 made to match r²SCAN on HfCl4 gas instead; I 3d5/2 at 627.56 eV in HI gas (as given by Beach, 1985); O 1s at 539.9 eV in H2O gas (as given by Ozaki et al., 2016); Si 2p3/2 at 107.1 eV in SiH4 gas (our estimate from the 107.3 eV that Ozaki et al., 2016 give for Si 2p, which we take for the doublet's centre). ", "known_errors": "Our lab check was on bare and ended faces of Si, Ge, diamond and SiC, small organic molecules on Si and Ge, and bare III–V faces. r²SCAN missed 31 measured shifts between two lines of one element in one sample by 0.12 eV on average, or 25% of their mean size (HSE06 by 0.12 eV and PBEsol by 0.14 eV), and by 0.6 at most, and had the right sign in 24 of the 25 of 0.2 eV or more. It missed 6 distances between lines of unlike elements by 0.17 eV on average, or 0.06% (HSE06 by 0.16 eV and PBEsol by 0.24 eV), and by 0.3 at most. In a change of those from one species or surface to another it missed by 0.23 eV, or 25% of the changes' mean size. That met our own marks. It had no case like this one, with such a species on this sort of substrate, so these values' errors may be larger. A transition metal's own line in a compound is less sure: r²SCAN missed 6 measured shifts of Ti, Cr, Fe and Co between gases by 0.45 eV on average, or 18% (HSE06 by 0.30 eV). The scale of Hf is set in a metallic crystal, and carries over to other materials less well. On such scales r²SCAN's binding energies of gases were off from measurements by -0.1 to +0.1 eV for Sn, -1.2 to -0.3 eV for Ti, -1.1 to -0.3 eV for Cr, +0.3 to +0.4 eV for Fe and +0.2 to +0.9 eV for Co (at most 0.3%), and no other element was tested. A distance between such a line and another element's has that error too, and shifts between like compounds should be surer. On the molecules by which we chose the PAW files, r²SCAN's shifts differed on average from those of all-electron PySCF, whose whole core relaxes, by 0.04 eV for Hf (2%; 3 molecules; 0.25 eV in the final-state part alone), 0.05 eV for I (1%; 3 molecules; 0.32 eV in the final-state part alone), 0.03 eV for O (2%; 8 molecules; 0.05 eV in the final-state part alone) and 0.18 eV for Si (7%; 6 molecules; 0.11 eV in the final-state part alone). In tests on a few insulators and semiconductors, a line moved by 0.03 eV on average and 0.16 at most with the holes twice as far apart, at the same coverage (21 holes, in PBEsol); by 0.03 eV on average and 0.10 at most with a thicker slab (9 holes, in PBEsol); by 0.01 eV on average and 0.08 at most with a finer k-mesh (15 holes, in PBEsol); by 0.03 eV on average and 0.13 at most with a cutoff of 600 eV and exact projectors (9 holes, in r²SCAN). No shift of a surface species from a free molecule was checked against measurements, and such a one also has the error of the face's vacuum level. The lines are for this coverage, and include the field of the species in the other cells. In three PBEsol tests outside metals, a quarter of the coverage moved a line by 0.14 to 0.37 eV, or 14 to 27% of the species' change to the vacuum level. A line also depends on its structure: bonds 0.02 Å shorter moved one molecule's Hf 4f by 0.22 eV.", "substrate": {"about": "Its own lines are of a hole on one atom near the clean slab's middle, which is only 6 Å under its outermost atoms, moved by their initial-state shifts to the mean of that element's atoms there.", "binding_energy_eV": {"Si 2p3/2": {"r²SCAN": 103.57, "HSE06": 103.68, "PBEsol": 103.71}}, "standard_deviation_of_those_atoms'_levels_in_r²SCAN_eV": {"Si": 0.15}, "electronic_permittivity_in_the_slab's_middle_in_r²SCAN": 11.3, "change_of_the_vacuum_level_from_the_clean_face's_in_r²SCAN_eV": 0.9}, "lines": [{"line": "Hf 4f7/2", "atom": "Hf1", "which_is": "Hf in HfI4, bonded to 4 I, and to O of the surface", "atoms_like_it_with_itself": 1, "bond_lengths_ang": {"I": [2.68, 2.69, 2.76, 2.81], "surface O": [2.17]}, "height_over_the_clean_face's_outermost_heavy_atom_ang": 1.9, "doubt": "Its energy was slow to settle, probably as electrons drifted into a level that the hole pulls down. So every functional's value may include some or all of that transfer, and a measured line may be split, or lie higher. ", "binding_energy_eV": {"r²SCAN": 21.56, "HSE06": 21.63, "PBEsol": 21.19}, "shifts": [{"from": "free HfI4's Hf bonded to 4 I", "eV": {"r²SCAN": -1.73, "HSE06": -1.71, "PBEsol": -1.77}, "initial-state_part_in_r²SCAN_eV": -0.55, "final-state_part_in_r²SCAN_eV": -1.18}], "in_r²SCAN": {"bader_charge_without_and_with_the_hole_e": [2.08, 1.84], "species'_gain_of_bader_electrons_with_the_hole": 0.22, "correction_for_the_hole's_images_already_included_eV": 3.25}}, {"line": "I 3d5/2", "atom": "I2", "which_is": "I in HfI4, bonded to Hf", "atoms_like_it_with_itself": 4, "bond_lengths_ang": {"Hf": [2.69]}, "height_over_the_clean_face's_outermost_heavy_atom_ang": 4.5, "binding_energy_eV": {"r²SCAN": 624.08, "HSE06": 624.13, "PBEsol": 624.12}, "shifts": [{"from": "free HfI4's I bonded to Hf", "eV": {"r²SCAN": -2.22, "HSE06": -2.21, "PBEsol": -2.2}, "initial-state_part_in_r²SCAN_eV": -1.1, "final-state_part_in_r²SCAN_eV": -1.12}], "in_r²SCAN": {"bader_charge_without_and_with_the_hole_e": [-0.5, 0.14], "species'_gain_of_bader_electrons_with_the_hole": 0.15, "range_of_the_like_atoms'_initial-state_shifts_from_this_one_eV": [-0.09, 0.4], "correction_for_the_hole's_images_already_included_eV": 3.46}}, {"line": "O 1s", "atom": "O3", "which_is": "surface O bonded to H and Si, and to Hf of the species", "atoms_like_it_with_itself": 1, "bond_lengths_ang": {"H": [1.0], "Si": [1.77], "species Hf": [2.17]}, "hydrogen_bonds": ["donated to O, 1.78 Å from the H"], "height_over_the_clean_face's_outermost_heavy_atom_ang": 0.0, "binding_energy_eV": {"r²SCAN": 537.41, "HSE06": 537.42, "PBEsol": 537.32}, "in_r²SCAN": {"bader_charge_without_and_with_the_hole_e": [-1.5, -0.99], "correction_for_the_hole's_images_already_included_eV": 2.98}}], "agreement_of_the_functionals": {"shifts_whose_sign_they_agree_on": 2, "shifts_whose_sign_they_disagree_on": 0, "their_mean_span": "0.04 eV, or 2% of the shifts' mean size"}, "clean_face's_top_atoms'_binding_energies_in_r²SCAN_eV": ["O bonded to H and Si, 0.0 Å deep: 536.60"], "structure": {"about": "In Å, with z along the outward normal. The atoms with lines are numbered, and the rest of the species and the slab's nearest atoms follow.", "cell_ang": [[10.872, 0.0, 0.0], [0.0, 10.872, 0.0], [0.0, 0.0, 25.0]], "atoms": ["Hf1 0.00 0.00 0.00", "I2 0.81 -0.20 2.56", "O3 1.02 0.15 -1.91", "I 0.50 -2.73 -0.44", "I -2.67 -0.14 -0.20", "I 0.25 2.75 -0.03", "H 1.59 0.96 -1.91", "Si 1.14 -0.67 -3.47", "H -1.99 -3.05 -1.24", "O 2.96 2.10 -2.06", "H -5.15 -0.09 -2.09", "Si 1.98 1.06 -4.84", "H 3.29 -2.74 -2.09", "H 0.37 5.29 -2.08", "H -2.34 2.70 -2.06", "H 3.30 2.66 -1.36", "O -2.54 -3.36 -1.98", "Si 2.81 -2.41 -3.46"]}, "run_times": ["the ground state of a slab in VASP, in PBEsol and then r²SCAN, with its answer to a field (89 atoms): 736 s on 16 vCPUs (AMD EPYC).", "the ground state of a slab in VASP, in PBEsol and then r²SCAN and then HSE06 (89 atoms): 977 s on 16 vCPUs (AMD EPYC).", "a core hole of a slab in VASP, in PBEsol and then r²SCAN, 3 runs (89 atoms): 293 to 450 s each on 16 vCPUs (AMD EPYC).", "a core hole of a slab in VASP, in PBEsol and then r²SCAN and then HSE06, 3 runs (89 atoms): 422 to 539 s each on 16 vCPUs (AMD EPYC)."]}